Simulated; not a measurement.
{"formula": "Y2ScIrGa3Ge2", "space_group": "Amm2", "property": "surface energy and work function", "of": {"face": "(0 1 1)", "terminations": ["Sc, with Ge at 0.39 Å beneath it as cut", "Y, with Ge at 0.44 Å beneath it as cut"]}, "method": {"name": "r²SCAN on a slab", "program": "dft", "known_error": "In our r²SCAN tests, work functions were 0.2 eV too low on average and up to 0.7 (37 faces of 16 crystals), and five elements' mean surface energies within 21% of measurement; compounds' are untested."}, "notes": ["The surface stress is rough: in our test on one face of a metal, it went from 0.8 to 1.9 N/m with the mesh and the thickness.", "The cut breaks 10.6 Y–Sc (3.55 to 3.61 Å), 7.0 Ga–Ge (2.66 to 2.68 Å), 7.0 Sc–Ga (3.27 Å), 7.0 Sc–Ge (2.88 Å), 7.0 Y–Ga (3.18 Å), 7.0 Y–Ge (2.95 Å) and 3.5 Y–Y (3.62 Å) bonds per nm², for the two new faces together.", "The slab's two sides differ, so its energy and stress are their means, and any pair of numbers is in the order of the terminations.", "The slab is bare and stoichiometric. A learned potential (PET-OMat) chose its cut and starting positions, from which r²SCAN relaxed it, with its middle held. A reconstruction may have been missed, and no other thickness was tried.", "The values leave out spin–orbit coupling."], "structure": {"cell": {"a": 4.154, "b": 11.795, "c": 6.929}, "sites": [["Y", "4d", 0, 0.2061, 0], ["Sc", "2a", 0, 0, 0.3861], ["Ir", "2a", 0, 0, 0.7776], ["Ga", "2b", 0.5, 0, 0.0209], ["Ga", "4e", 0.5, 0.1168, 0.6716], ["Ge", "4e", 0.5, 0.1599, 0.292]], "relaxed_in": "r²SCAN", "starting_structure": "a calculated one from the Open Quantum Materials Database", "slab": {"atoms": 27, "thickness_A": 17.9, "surface_cell": {"a": 4.15, "b": 6.84, "gamma": 90.0}}}, "values": {"mean_surface_energy_J_per_m2": 1.13, "work_function_eV": [3.63, 3.13], "mean_tensile_surface_stress_averaged_over_directions_N_per_m": 0.9, "outer_atoms_move_out_from_slab_middle_A": [{"Sc": -0.18}, {"Y": -0.11}]}, "ground_state": {"method": "r²SCAN", "program": "dft", "energy_above_hull_meV_per_atom": 3, "magnetic_order": "none"}, "run_times": {"this_property": ["The learned potential PET-OMat, first guess at the structure, which DFT may not use (9 atoms): 8 s on 4 vCPUs (Intel Xeon).", "The learned potential PET-OMat, screening and relaxations of candidate slabs, 3 runs (at most 112 atoms): from 52 s (1 face) to 3.0 min (12 faces) on 16 vCPUs (AMD EPYC), summing to 4.8 min.", "r²SCAN relaxation in a fixed cell, 4 runs (27 atoms, cell with vacuum): from 54 s (54 k-points, 5 steps) to 1.9 min (36 k-points, 5 steps) on 16 vCPUs (Intel Xeon), summing to 5.3 min.", "r²SCAN single point, 7 runs: from 28 s (27 atoms, 65 k-points, cell with vacuum) to 1.7 min (27 atoms, 104 k-points, cell with vacuum) on 16 vCPUs, summing to 6.0 min.", "Together these used 4.3 vCPU-hours.", "These runs were for 4 cuts of its faces together."]}}